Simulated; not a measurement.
{"formula": "Sr2Ni3PtSb4", "space_group": "P-4m2", "property": "Bader charges", "method": {"name": "r²SCAN, with Bader's analysis of the density", "program": "our DFT code", "known_error": "In our tests on over 100 crystals, our DFT code's and VASP's mean charges of an element differed by 0.01 e in the median, and by about 0.3 e at most, in perchlorates, where our DFT code's match a calculation with all the electrons."}, "notes": ["Sites are numbered by element in the order of the structure's list, and are given only where an element's atoms differ by 0.05 e or more.", "A Bader charge is not an oxidation state: in a salt it's usually smaller, and in an alloy it also counts how the atoms share the space.", "Our own script averages the atoms' charges, and gives any maximum of the density on a bond between two like atoms of a non-metal or metalloid to those atoms.", "Electrons between the atoms, as in an electride, count as an atom's unless the density has a maximum there.", "The values leave out spin–orbit coupling."], "structure": {"cell": {"a": 4.549, "c": 10.277}, "sites": [["Sr", "2g", 0, 0.5, 0.244], ["Ni", "1a", 0, 0, 0], ["Ni", "2g", 0, 0.5, 0.6183], ["Pt", "1b", 0.5, 0.5, 0], ["Sb", "1c", 0.5, 0.5, 0.5], ["Sb", "1d", 0, 0, 0.5], ["Sb", "2g", 0, 0.5, 0.8665]], "relaxed_in": "r²SCAN", "starting_structure": "a calculated one from the Alexandria database"}, "values": {"mean_charges_e": {"Sr": 1.4, "Ni": -0.33, "Pt": -1.04, "Sb": -0.2}, "charges_of_unlike_sites_e": {"Ni1": -0.16, "Ni2": -0.41}, "mean_basin_volumes_Å3": {"Sr": 18.4, "Ni": 16.3, "Pt": 24.5, "Sb": 25.6}}, "ground_state": {"method": "r²SCAN", "program": "our DFT code", "energy_above_hull_meV_per_atom": 27, "magnetic_order": "none"}, "run_times": {"this_property": ["Our DFT code, r²SCAN single point with Bader charges (10 atoms, 432 k-points): 59 s on 4 vCPUs (AMD EPYC)."]}}